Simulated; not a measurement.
{"formula": "Sc3SnN", "space_group": "Pm-3m", "property": "Bader charges", "method": {"name": "r²SCAN, with Bader's analysis of the density", "program": "our DFT code", "known_error": "In our tests on over 100 crystals, our DFT code's and VASP's mean charges of an element differed by 0.01 e in the median, and by about 0.3 e at most, in perchlorates, where our DFT code's match a calculation with all the electrons."}, "notes": ["A Bader charge is not an oxidation state: in a salt it's usually smaller, and in an alloy it also counts how the atoms share the space.", "Our own script averages the atoms' charges, and gives any maximum of the density on a bond between two like atoms of a non-metal or metalloid to those atoms.", "Electrons between the atoms, as in an electride, count as an atom's unless the density has a maximum there.", "The values leave out spin–orbit coupling."], "values": {"mean_charges_e": {"Sc": 1.46, "Sn": -2.29, "N": -2.08}, "mean_basin_volumes_Å3": {"Sc": 11.7, "Sn": 38.1, "N": 14.7}}, "structure": {"cell": {"a": 4.445}, "sites": [["Sc", "3c", 0, 0.5, 0.5], ["Sn", "1a", 0, 0, 0], ["N", "1b", 0.5, 0.5, 0.5]], "relaxed_in": "r²SCAN", "starting_structure": "a calculated one, made by putting other elements into a structure from the Materials Project or the Crystallography Open Database and relaxing it with the learned potential PET-OMat"}, "ground_state": {"method": "r²SCAN", "program": "our DFT code", "energy_above_hull_meV_per_atom": 0, "magnetic_order": "none"}, "run_times": {"this_property": ["Our DFT code, r²SCAN single point with Bader charges (5 atoms, 11×11×11 k-mesh): 9 s on 4 vCPUs (AMD EPYC)."]}}